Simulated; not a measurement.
{"formula": "Ba2SnBiSb", "space_group": "Pmmn", "property": "plasma frequency and Fermi velocity", "method": {"name": "r²SCAN+rVV10", "program": "The DFT code and BoltzTraP2 26.3.1", "known_error": "In our tests on 28 metals, its plasma frequencies missed the measured ones by 13% in the median and were mostly too high, most of all in the magnets Fe and FeSn, at 1.7 and 2.6 times the measured."}, "notes": ["BoltzTraP2 interpolated the bands from 265 irreducible k-points. The sums over the Fermi surface are at 300 K, without spin–orbit coupling. The plasma frequency is Drude's, unscreened. All electrons are taken to have one mean free path λ, which isn't calculated. Correlations that make electrons heavier are left out."], "structure": {"origin_choice": 2, "cell": {"a": 4.846, "b": 10.223, "c": 7.413}, "sites": [["Ba", "4e", 0.25, 0.5293, 0.2481], ["Sn", "2a", 0.25, 0.25, 0.5516], ["Bi", "2b", 0.25, 0.75, 0.7095], ["Sb", "2a", 0.25, 0.25, 0.9478]], "relaxed_in": "r²SCAN+rVV10", "starting_structure": "a calculated one from the Alexandria database"}, "values": {"plasma_frequency_eV": 2.92, "rms_fermi_velocity_1e5_m_per_s": 5.5, "resistivity_times_mean_free_path_1e-16_ohm_m2": 37.1, "lowest_plasma_frequency_eV": 1.58, "highest_plasma_frequency_eV": 3.89, "resistivity_times_mean_free_path_along_best_axis_1e-16_ohm_m2": 28.0, "resistivity_times_mean_free_path_along_worst_axis_1e-16_ohm_m2": 79.7}, "ground_state": {"method": "r²SCAN+rVV10", "program": "dft", "energy_above_hull_meV_per_atom": 46, "magnetic_order": "none"}, "notes_on_the_results": {"notes": ["The plasma frequency is 3.89 eV along c, 2.83 along a and 1.58 along b, with a root mean square of 2.92. On their own k-mesh, these sums have 0.40 states per eV and atom at the Fermi level.", "The resistivity times λ is 28.0 × 10⁻¹⁶ Ω m² along c, 30.6 along a and 79.7 along b, with a harmonic mean of 37.1."]}, "run_times": {"this_property": ["r²SCAN+rVV10 single point with band energies, 5 runs (10 atoms, 120 k-points): from 11 s (bands at 48 k-points) to 26 s (bands at 320 k-points) on 16 vCPUs (AMD EPYC), summing to 99 s.", "BoltzTraP2, band interpolation and Boltzmann transport, 3 runs (10 atoms): from 3 s (4 bands, 48 irreducible k-points) to 4 s (6 bands, 265 irreducible k-points) on 4 vCPUs (AMD EPYC), summing to 10 s.", "Together these used 27 vCPU-minutes."]}}